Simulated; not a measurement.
{"formula": "MnNiSb2", "space_group": "P-3m1", "property": "Mössbauer parameters", "of": {"nucleus": "121Sb"}, "method": {"name": "r²SCAN", "program": "dft", "known_error": "In our tests its isomer shifts missed 16 measured ones by 0.5 mm/s on average, and its quadrupole couplings missed 83 measured ones of various elements, three of them Sb's, by 10% in the median."}, "notes": ["The parameters are for atoms at rest. Velocities are for the γ ray of 37.13 keV. The coupling is eQVzz, for the ground level's tabulated quadrupole moment Q of −543 mb (Stone, IAEA, INDC(NDS)-0833, 2021).", "The hyperfine field rests on the calculated magnetic order, leaves out its orbital and dipolar parts, and isn't given as a value. At Sb in Pd₂MnSb it was 15% too large (Phys. Rev. C 13, OSTI 7362589).", "The isomer shift is against InSb, from the density at the nucleus by a straight line that is fitted to the measured shifts of 16 sites. In our tests that line put InSb itself at +0.47 mm/s, and not at zero. How well it ranks similar crystals hasn't been tested.", "Spin–orbit coupling is left out, which can move the gradients at and beside Sb. In our tests it moved some heavy elements' by next to nothing, and Bi's in Bi₂Se₃ by over half.", "The gradients are those of the magnetic state, whose order, uneven filling of the orbitals or slight distortion can give a site a gradient or an asymmetry that the structure's symmetry forbids.", "The remaining notes are on the crystal's structure and ground state.", "r²SCAN can give a metal moments that are too large, or that the real one lacks, and can choose the wrong order."], "structure": {"cell": {"a": 4.053, "c": 5.421}, "sites": [["Mn", "1a", 0, 0, 0], ["Ni", "1b", 0, 0, 0.5], ["Sb", "2d", "1/3", "2/3", 0.2776]], "relaxed_in": "r²SCAN", "starting_structure": "a calculated one from the Materials Project"}, "values": {"sites": {"Sb": {"isomer_shift_mm_per_s": 0.0, "quadrupole_coupling_mm_per_s": -3.91, "Vzz_1e21_V_per_m2": 8.93, "asymmetry": 0, "Vzz_axis": "along c", "contact_hyperfine_field_T": null}}}, "ground_state": {"method": "r²SCAN", "program": "dft", "energy_above_hull_meV_per_atom": 74, "magnetic_order": "antiferromagnetic"}, "notes_on_the_results": {"notes": ["At Sb the calculation gives a contact hyperfine field of size 50.4 T.", "By Löwdin's projections, Sb's valence shell holds 1.75 s and 3.67 p electrons, of which the p orbital along the axis of Vzz holds 1.17 electrons, and the two across it 1.25 each on average. These counts move charge from anions to cations, so they compare only between sites with like neighbours, and to about 0.03 electron. In our tests an imbalance of under 0.2 electron followed the gradient poorly. In a few test crystals an s electron was worth about −19 mm/s of shift, and a p electron +1."]}, "run_times": {"this_property": ["r²SCAN single point with electric field gradients, 2 runs (8 atoms, spin-polarised): 33 s (1,458 k-points) and 60 s (3,087 k-points) on 16 vCPUs (AMD EPYC).", "r²SCAN single point (8 atoms, 576 k-points, spin-polarised): 82 s on 4 vCPUs (Intel Xeon).", "Together these used 30 vCPU-minutes."]}}